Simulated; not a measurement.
{"formula": "EuOsIrSi2", "space_group": "I-4m2", "property": "electric field gradients and quadrupole couplings", "method": {"name": "r²SCAN", "program": "dft", "known_error": "These runs use the DFT code's usual PAW data, as the ground state did."}, "notes": ["The gradients are for atoms at rest. Vzz is the tensor's principal value of largest size. A coupling is the size of eQVzz/h, for the isotope's tabulated quadrupole moment Q (Stone, IAEA, INDC(NDS)-0833, 2021).", "Spin–orbit coupling is left out, which can move the gradients at and beside Eu, Os and Ir. In our tests it moved some heavy elements' by next to nothing, and Bi's in Bi₂Se₃ by over half.", "We haven't compared a gradient at Eu with measurement, so the known error doesn't cover it.", "We haven't compared a gradient at Os with measurement, so the known error doesn't cover it.", "The gradients are those of the magnetic state, whose order, uneven filling of the orbitals or slight distortion can give a site a gradient or an asymmetry that the structure's symmetry forbids. Where it makes a site's atoms differ, the largest is given. An NQR line leaves out the hyperfine field of that order, which would split it.", "The remaining notes are on the crystal's structure and ground state.", "r²SCAN puts Eu's filled 4f levels too high, which narrows the gap of a compound of divalent Eu or closes it, and its volume can be 5% too small. It also binds trivalent Eu too weakly, by about 0.6 eV for each Eu atom beyond its usual error, in our test against measurement.", "r²SCAN can choose the wrong magnetic order in a metal."], "caution": "Some of these results are doubtful; see the notes after them.", "structure": {"cell": {"a": 4.158, "c": 9.99}, "sites": [["Eu", "2a", 0, 0, 0], ["Os", "2c", 0, 0.5, 0.25], ["Ir", "2d", 0, 0.5, 0.75], ["Si", "4e", 0, 0, 0.3677]], "relaxed_in": "r²SCAN", "starting_structure": "a guess, made by putting other elements into another crystal's structure, and relaxing or resizing it with learned potentials"}, "values": {"sites": {"Eu": {"Vzz_1e21_V_per_m2": -15.4, "asymmetry": 0.0, "isotope": "151Eu", "quadrupole_coupling_size_MHz": 336, "highest_NQR_line_MHz": 101}, "Os": {"Vzz_1e21_V_per_m2": 10.8, "asymmetry": 0.0, "isotope": "189Os", "quadrupole_coupling_size_MHz": 224, "highest_NQR_line_MHz": 112}, "Ir": {"Vzz_1e21_V_per_m2": 15.2, "asymmetry": 0.0, "Vzz_axis": "along c", "isotope": "191Ir", "quadrupole_coupling_size_MHz": 301, "highest_NQR_line_MHz": 150}, "Si": {"Vzz_1e21_V_per_m2": 2.32, "asymmetry": 0.82}}}, "ground_state": {"method": "r²SCAN", "program": "dft", "energy_above_hull_meV_per_atom": 0, "magnetic_order": "ferromagnetic"}, "notes_on_the_results": {"notes": ["By Löwdin's projections in the DFT code, Ir's d orbitals hold 8.08 electrons, and dxy + dx²−y² − (dxz + dyz)/2 − dz² is −0.17, with z along the axis of Vzz. These counts move charge from anions to cations, so they compare only between sites with like neighbours, and to about 0.03 electron. A positive imbalance makes Vzz more positive, but uneven p orbitals, which aren't counted, often outweigh it.", "The gradient at Ir is less sure than the known error says.", "At Eu, Os and Si, a coarser mesh of k-points may change the gradient by up to a quarter, or by 0.04 × 10²¹ V/m² where it is small.", "Where the asymmetry is near 1, Vzz's sign and axis say little."]}, "run_times": {"this_property": ["r²SCAN single point with electric field gradients (5 atoms, 4,800 k-points, spin-polarised): 6.4 min on 4 vCPUs (Intel Xeon).", "r²SCAN single point with electric field gradients on a coarser k-mesh as a check (5 atoms, 2,025 k-points, spin-polarised): 2.1 min on 4 vCPUs (Intel Xeon).", "r²SCAN single point (5 atoms, 1,152 k-points, spin-polarised): 75 s on 4 vCPUs (Intel Xeon).", "Together these used 39 vCPU-minutes."]}}